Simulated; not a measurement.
{"formula": "MgTi2O5", "space_group": "Cmcm", "property": "relaxed structure and ground state", "method": {"name": "RPBE", "program": "dft", "in_general": "The crystal is relaxed with density functional theory in a plane-wave PAW code, using RPBE, a GGA functional, with spin. DFT starts from a learned potential's guess (PET-MAD or PET-OMat) where that lies near the starting structure, and from the starting structure too where the guess goes far. A few collinear magnetic orders are tried wherever a moment survives, and the relaxation keeps the starting symmetry unless such an order lowers it. All this is at 0 K, for perfectly ordered crystals, without zero-point energy, spin–orbit coupling, a Hubbard U or long-range dispersion forces.", "caveats": ["Real samples have Mg and Ti partly exchanged. This is the fully ordered structure."]}, "values": {"volume_Å3_per_atom": 11.95, "density_g_per_cm3": 3.47, "formation_energy_eV_per_atom": -2.836, "band_gap_eV": 2.8, "least_direct_gap_eV": 2.85, "magnetic_order": "none"}, "structure": {"cell": {"a": 3.772, "b": 9.903, "c": 10.237}, "sites": [["Mg", "4c", 0, 0.1957, 0.25], ["Ti", "8f", 0, 0.1316, 0.568], ["O", "4c", 0, 0.785, 0.25], ["O", "8f", 0, 0.0458, 0.1123], ["O", "8f", 0, 0.3144, 0.0625]], "relaxed_in": "RPBE", "starting_structure": "a calculated one from the Materials Project", "before_relaxation": {"space_group": "Cmcm", "cell": {"a": 3.741, "b": 9.735, "c": 10.001}, "sites": [["Mg", "4c", 0, 0.1964, 0.25], ["Ti", "8f", 0, 0.1333, 0.5667], ["O", "4c", 0, 0.7832, 0.25], ["O", "8f", 0, 0.0469, 0.1132], ["O", "8f", 0, 0.3134, 0.0621]]}}, "notes_on_the_results": {"notes": ["Relaxed MgTi₂O₅: space group Cmcm, 16 atoms in the primitive cell, 11.95 Å³ per atom, 3.47 g/cm³", "Neighbours: Mg has 6 O (2 at 2.05, 2 at 2.08 and 2 at 2.25 Å). Ti has 6 O at 1.81 to 2.25 Å [TiO₆ octahedron, uneven bonds, angles 76 to 106°]. O1 has 2 Ti at 2.04 Å and 2 Mg at 2.08 Å. O2 has 2 Ti at 1.81 and 2.03 Å and 1 Mg at 2.05 Å. O3 has 3 Ti (2 at 1.96 and 1 at 2.25 Å, the nearest two 148° apart) and 1 Mg at 2.25 Å. The shortest Ti–Ti distance is 2.95 Å, Mg–Ti 3.16 Å and Mg–Mg 3.77 Å.", "Formation energy: −2.836 eV per atom, from hcp Mg (space group P6_3/mmc), hcp Ti (space group P6_3/mmc) and O₂ molecules.", "Magnetism: no moments survive from a start with parallel spins.", "Band gap (RPBE): 2.80 eV, indirect, from a point near k = (0.31, 0.06, 0.06) to the zone-boundary point k = (0, 1, 0). The least direct gap is 2.85 eV, at Γ. Here k is in the reciprocal axes of the conventional cell."]}, "run_times": {"this_calculation": ["RPBE single point, 2 runs (16 atoms): 20 s (192 k-points) and 27 s (48 k-points, spin-polarised) on 4 vCPUs (Intel Xeon).", "RPBE relaxation (16 atoms, 48 k-points, 8 steps): 28 s on 4 vCPUs (Intel Xeon).", "RPBE single point with band energies, 2 runs (16 atoms, 48 k-points): 11 s (bands at 21 k-points) and 33 s (bands at 85 k-points) on 4 vCPUs (Intel Xeon).", "Together these used 7.9 vCPU-minutes."]}}